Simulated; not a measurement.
{"formula": "NiPd2F8", "space_group": "C2/m", "property": "band gap", "method": {"name": "HSE06, without phonons or spin–orbit coupling", "program": "dft", "known_error": "In our tests on 44 magnetic insulators of 3d metals, HSE06 missed the measured gap, mostly an edge of absorption, by 0.7 eV on average, and was usually too wide."}, "notes": ["Whether the gap is direct is judged in the zone of the magnetic cell, which is twice as large as the crystal's primitive cell and folds its bands.", "Excitations within a partly filled d shell can absorb light far below this gap.", "The remaining notes are on the crystal's structure and ground state.", "r²SCAN+U can choose the wrong magnetic order, or give one to a crystal that really has none."], "structure": {"cell": {"a": 9.021, "b": 6.589, "c": 4.544, "beta": 93.46}, "sites": [["Ni", "2a", 0, 0, 0], ["Pd", "4i", 0.375, 0, 0.7515], ["F", "4i", 0.1608, 0, 0.7329], ["F", "4i", 0.4037, 0, 0.2492], ["F", "8j", 0.1205, 0.2059, 0.2384]], "relaxed_in": "r²SCAN+U (U = 2.4 eV on Ni)", "starting_structure": "a calculated one from the Alexandria database"}, "values": {"band_gap_eV": 2.6, "gap_type": "indirect", "least_direct_gap_eV": 2.64, "sizes_of_the_largest_moments_within_atomic_spheres_μB": {"Ni": 1.74, "Pd": 0.6}}, "ground_state": {"method": "r²SCAN+U", "program": "dft", "energy_above_hull_meV_per_atom": 76, "band_gap_eV": 1.22, "magnetic_order": "antiferromagnetic"}, "run_times": {"this_property": ["HSE06 single point with band energies (22 atoms, 36 k-points, bands at 9 k-points, spin-polarised): 1.9 min on 16 vCPUs (AMD EPYC)."]}}